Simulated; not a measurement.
{"material": "amorphous SiO₂/largely crystalline HfO₂ with an oxide layer of 75% Ge and 25% Nb", "family": "dipole layers between amorphous silica and largely crystalline hafnia", "design": {"dopant": "Nb", "codopant": "Ge", "share": 75}, "added_cations_1e14_per_cm2": {"Ge": 5.44, "Nb": 1.81}, "method": "Learned potentials made this structure. NEP89 quenched the two films, and PET-MAD relaxed them, and then, with every mass set to 25 u, melted the middle of the stack at 5000 K, held it at 3200 K for 4.5 ps, cooled it to 1400 K in 9 ps and then to 100 K, and relaxed it. r²SCAN at 500 eV (PAW, Γ point, dipole correction) then relaxed it for up to 12 steps, towards 0.12 eV/Å. Atoms tagged 0 stayed where the potentials put them, and those tagged 2 moved as one body. The undoped stacks' and crystalline oxides' values were calculated beforehand in the DFT code, with the same PAW files. A threshold shift is the vacuum step of a blank, which is the same stack with a layer of HfO₂, less this stack's.", "check_against_measurements": "This method missed its check: for six elements, differences between mean shifts were 0.32 V off, where 0.25 was allowed and predicting no change gives 0.44. That supports a large change's direction, and not its size. The other quantities are unchecked. No measured shift was compared for Ge. No measured shift was compared for Nb.", "limits": "There is no silicon channel, gate metal or fixed charge, and the layer was put at the interface by hand. The potentials have no explicit long-range electrostatics. PET-MAD's energies favour large dipoles more than r²SCAN's do, so it probably exaggerates differences between layers. The slab's free faces can set its gap. The melt's height is fixed by an assumed volume for each oxide, which the added thickness mostly repeats.", "note": "This is one small glass. Its step scatters from glass to glass by 0.6 to 1.2 V, depending on the layer, so only the mean of many is a prediction. A state's shares are as the DFT code divides it among the atoms, and another division would give other shares.", "zero_of_the_shifts": "The blank only adds HfO₂ to HfO₂, which should shift nothing, yet its vacuum step lies 0.26 ± 0.05 V from that of the stack with no layer, for an unknown cause. So the zero of these shifts is unsure by about that much, and those from the blank were mostly more negative than the measured ones. This layer's mean shift is negative from the blank and positive from the stack with no layer, so the calculation doesn't show which way it moves a threshold.", "threshold_shift_of_all_cells_V": {"mean": -0.084, "standard_error": 0.078, "cells": 128, "mean_from_the_stack_with_no_layer": 0.18}, "r2SCAN": {"vacuum_step_hafnia_less_silica_eV": -1.433, "slab_gap_eV": 3.684, "highest_filled_state_shares": {"O": 0.95, "Si": 0.0, "Hf": 0.03, "Ge": 0.02, "Nb": 0.0}, "lowest_empty_state_shares": {"O": 0.32, "Si": 0.01, "Hf": 0.06, "Ge": 0.02, "Nb": 0.59}, "threshold_shift_V": -0.06, "largest_force_left_eV_per_angstrom": 0.112, "dopants": {"Ge": {"effective_coordination_number": 4.24, "oxygen_bond_angstrom": 1.782, "share_of_its_oxygens_on_Si": 0.33, "share_of_its_oxygens_on_Hf": 0.38}, "Nb": {"effective_coordination_number": 4.22, "oxygen_bond_angstrom": 1.877, "share_of_its_oxygens_on_Si": 0.11, "share_of_its_oxygens_on_Hf": 0.56}}, "Si_O_Si_bridges": 43, "oxygens_on_one_Si": 10, "O_O_bonds": 0}, "HSE06_on_that_structure": {"vacuum_step_hafnia_less_silica_eV": -1.514, "slab_gap_eV": 4.851}, "structure_from_the_learned_potentials": {"cell_angstrom": [10.5, 10.5, 29.0], "elements": "O Si Si O O Si Si O O Si O O Si O O O O O Si O O O O O O O O O Si O O Si O O O Si Si O O O Si O O O Si O O Si O O Si Si Si O Si O O O O Si O O Si Si Si O Si Si O O O O Hf Hf O Hf Hf O O O Hf Hf O O O O O O O O O O Hf O O O Hf Hf Hf O O O O O O Hf O Hf O O O O O O O O O Hf Hf Hf O O O Hf O O O Hf O O Hf Hf Hf O O Hf O O Hf O O Hf O Hf O O Ge O O O O O O Ge Nb Ge O O O Ge O O O O O Ge Ge Nb O", "tags": "1000101111101001001100001010101011101111000010000101110001101010001001101211121122121222121222211212211122211212112222212111111212112122221111221111111111111111111111111", "positions_angstrom": [[10.421, 0.01, 9.973], [2.773, 7.508, 5.983], [5.548, 6.995, 6.787], [3.584, 1.217, 7.728], [2.612, 1.772, 10.148], [3.217, 6.475, 8.493], [10.471, 4.856, 10.413], [2.698, 3.486, 12.314], [4.182, 10.319, 10.332], [4.626, 10.016, 11.918], [8.367, 2.506, 9.091], [2.497, 7.604, 7.582], [2.824, 0.009, 14.52], [8.548, 8.969, 5.825], [0.393, 4.509, 6.561], [0.63, 9.76, 12.677], [6.854, 7.806, 7.299], [10.115, 5.268, 8.924], [3.886, 1.169, 9.386], [4.854, 8.447, 12.283], [9.142, 8.653, 8.395], [6.147, 5.694, 6.025], [2.276, 0.732, 5.595], [8.913, 0.657, 7.362], [1.105, 3.753, 10.288], [10.33, 0.14, 5.218], [0.615, 1.697, 11.862], [8.212, 4.478, 7.269], [10.408, 0.211, 11.628], [4.796, 1.503, 5.445], [9.182, 4.206, 11.123], [2.027, 4.667, 6.515], [2.902, 6.714, 10.036], [8.813, 0.064, 11.981], [5.162, 2.149, 9.674], [0.05, 9.358, 8.816], [5.443, 3.735, 9.462], [3.595, 0.139, 13.063], [6.116, 0.144, 12.085], [2.102, 7.848, 12.135], [6.69, 4.342, 6.726], [7.545, 0.778, 5.102], [4.416, 7.71, 5.831], [2.776, 3.269, 6.106], [7.45, 0.616, 11.324], [5.593, 3.934, 7.868], [2.401, 5.958, 5.547], [9.656, 5.201, 7.377], [9.346, 6.672, 6.766], [7.551, 2.216, 11.552], [8.824, 0.057, 5.83], [1.774, 2.636, 11.212], [1.564, 7.29, 10.744], [0.867, 8.238, 9.658], [1.202, 10.078, 5.923], [2.55, 5.073, 8.003], [4.798, 6.534, 8.147], [0.493, 6.148, 11.185], [4.299, 4.51, 10.318], [6.364, 1.635, 5.859], [6.796, 4.282, 10.148], [6.475, 1.238, 7.441], [8.03, 3.301, 10.482], [3.366, 1.736, 6.212], [7.773, 1.135, 8.424], [0.888, 9.844, 7.513], [5.263, 7.373, 13.434], [8.456, 7.984, 7.091], [6.737, 3.186, 5.614], [4.063, 4.699, 15.338], [7.391, 0.229, 9.72], [1.851, 8.677, 5.329], [4.52, 3.234, 19.795], [4.508, 2.154, 23.473], [6.135, 2.36, 15.738], [8.093, 3.103, 16.418], [0.907, 8.745, 19.286], [2.757, 1.006, 23.897], [9.649, 4.612, 20.088], [2.66, 6.479, 16.948], [2.755, 10.072, 22.369], [6.261, 10.07, 22.368], [5.327, 3.36, 12.95], [4.508, 3.407, 21.891], [6.919, 7.35, 13.642], [6.26, 8.698, 23.838], [9.758, 8.696, 23.849], [8.019, 8.659, 21.886], [4.663, 9.824, 18.179], [2.756, 6.258, 23.898], [6.31, 2.026, 20.063], [4.508, 0.683, 22.082], [9.756, 4.817, 22.374], [8.008, 5.935, 22.078], [6.259, 1.005, 23.896], [2.786, 9.868, 20.124], [7.926, 8.545, 19.832], [4.508, 7.405, 23.47], [9.712, 5.515, 18.299], [1.0, 8.659, 21.886], [8.01, 3.409, 21.889], [6.14, 7.3, 20.187], [4.396, 4.819, 18.411], [6.3, 9.867, 20.203], [1.007, 0.686, 22.08], [2.755, 4.818, 22.376], [4.507, 5.932, 22.083], [1.026, 3.104, 19.77], [6.226, 4.567, 20.244], [6.26, 3.447, 23.844], [9.831, 2.1, 19.858], [8.01, 0.686, 22.077], [1.302, 4.647, 18.379], [10.225, 9.254, 17.641], [1.007, 3.408, 21.893], [2.754, 8.698, 23.837], [6.258, 6.257, 23.896], [8.01, 2.153, 23.471], [6.258, 4.819, 22.373], [6.253, 5.938, 18.711], [4.509, 8.657, 21.886], [7.213, 4.601, 15.212], [8.338, 9.505, 15.195], [6.261, 0.662, 18.555], [0.346, 6.961, 18.988], [9.695, 9.486, 20.221], [5.044, 7.405, 17.871], [8.009, 7.405, 23.469], [2.815, 4.548, 20.291], [9.754, 3.445, 23.847], [8.087, 3.06, 19.767], [2.977, 0.606, 18.376], [1.004, 7.406, 23.47], [2.739, 2.022, 19.897], [9.755, 6.253, 23.898], [9.758, 10.067, 22.371], [9.758, 1.002, 23.898], [1.006, 5.934, 22.082], [4.497, 8.452, 19.742], [1.666, 6.5, 14.296], [7.677, 4.426, 18.114], [3.763, 8.442, 16.558], [2.758, 3.448, 23.849], [1.007, 2.152, 23.475], [1.824, 1.276, 14.887], [2.228, 9.278, 17.734], [8.769, 8.948, 16.822], [7.522, 9.491, 17.998], [3.833, 10.382, 15.801], [4.595, 7.682, 14.885], [9.874, 3.907, 17.001], [4.718, 5.895, 12.89], [9.852, 7.566, 13.593], [4.193, 4.41, 12.063], [5.608, 3.802, 14.765], [2.762, 5.651, 18.711], [9.517, 2.013, 15.444], [7.805, 1.832, 17.971], [1.375, 1.824, 17.684], [1.063, 8.154, 13.526], [1.538, 4.038, 15.477], [8.169, 6.852, 18.776], [8.636, 7.225, 16.199], [2.907, 7.197, 19.581], [2.04, 9.063, 14.749], [2.471, 5.536, 15.431], [8.39, 7.849, 14.479], [0.75, 2.444, 15.976], [4.612, 1.858, 18.2]]}, "structure_after_r2SCAN": {"cell_angstrom": [10.5, 10.5, 29.0], "elements": "O Si Si O O Si Si O O Si O O Si O O O O O Si O O O O O O O O O Si O O Si O O O Si Si O O O Si O O O Si O O Si O O Si Si Si O Si O O O O Si O O Si Si Si O Si Si O O O O Hf Hf O Hf Hf O O O Hf Hf O O O O O O O O O O Hf O O O Hf Hf Hf O O O O O O Hf O Hf O O O O O O O O O Hf Hf Hf O O O Hf O O O Hf O O Hf Hf Hf O O Hf O O Hf O O Hf O Hf O O Ge O O O O O O Ge Nb Ge O O O Ge O O O O O Ge Ge Nb O", "tags": "1000101111101001001100001010101011101111000010000101110001101010001001101211121122121222121222211212211122211212112222212111111212112122221111221111111111111111111111111", "positions_angstrom": [[10.425, -0.023, 9.984], [2.773, 7.508, 5.983], [5.548, 6.995, 6.787], [3.584, 1.217, 7.728], [2.605, 1.682, 10.183], [3.217, 6.475, 8.493], [10.445, 4.764, 10.377], [2.463, 3.547, 12.169], [4.172, 10.233, 10.171], [4.57, 9.916, 11.747], [8.319, 2.513, 9.112], [2.497, 7.604, 7.582], [2.609, -0.096, 14.243], [8.548, 8.969, 5.825], [0.393, 4.509, 6.561], [0.539, 9.737, 12.702], [6.854, 7.806, 7.299], [10.115, 5.268, 8.924], [3.869, 1.135, 9.356], [4.822, 8.337, 11.986], [9.142, 8.653, 8.395], [6.147, 5.694, 6.025], [2.276, 0.732, 5.595], [8.913, 0.657, 7.362], [0.917, 3.533, 10.102], [10.33, 0.14, 5.218], [0.515, 1.648, 11.856], [8.212, 4.478, 7.269], [10.324, 0.166, 11.63], [4.796, 1.503, 5.445], [9.123, 4.22, 11.124], [2.027, 4.667, 6.515], [2.945, 6.726, 10.031], [8.735, -0.024, 11.946], [5.142, 2.106, 9.672], [0.05, 9.358, 8.816], [5.403, 3.687, 9.434], [3.484, -0.007, 12.853], [6.031, 0.088, 12.008], [2.042, 7.929, 11.997], [6.69, 4.342, 6.726], [7.545, 0.778, 5.102], [4.416, 7.71, 5.831], [2.776, 3.269, 6.106], [7.388, 0.572, 11.301], [5.593, 3.934, 7.868], [2.401, 5.958, 5.547], [9.656, 5.201, 7.377], [9.346, 6.672, 6.766], [7.534, 2.166, 11.573], [8.824, 0.057, 5.83], [1.645, 2.549, 11.123], [1.555, 7.232, 10.663], [0.811, 8.152, 9.594], [1.202, 10.078, 5.923], [2.55, 5.073, 8.003], [4.798, 6.534, 8.147], [0.635, 5.982, 11.141], [4.152, 4.455, 10.116], [6.364, 1.635, 5.859], [6.702, 4.238, 10.213], [6.475, 1.238, 7.441], [7.968, 3.286, 10.516], [3.366, 1.736, 6.212], [7.773, 1.135, 8.424], [0.888, 9.844, 7.513], [5.186, 7.264, 13.14], [8.456, 7.984, 7.091], [6.737, 3.186, 5.614], [3.803, 4.512, 14.989], [7.379, 0.212, 9.696], [1.851, 8.677, 5.329], [4.228, 3.037, 19.321], [4.207, 1.959, 22.992], [5.89, 2.164, 15.316], [7.842, 2.897, 15.958], [0.652, 8.58, 18.878], [2.456, 0.81, 23.416], [9.362, 4.447, 19.592], [2.414, 6.327, 16.547], [2.454, 9.876, 21.889], [5.96, 9.874, 21.887], [5.094, 3.211, 12.59], [4.207, 3.212, 21.41], [6.83, 7.138, 13.291], [5.959, 8.502, 23.357], [9.457, 8.501, 23.368], [7.718, 8.464, 21.406], [4.415, 9.637, 17.753], [2.455, 6.063, 23.417], [6.03, 1.837, 19.6], [4.207, 0.487, 21.601], [9.454, 4.621, 21.893], [7.706, 5.739, 21.597], [5.958, 0.81, 23.415], [2.506, 9.706, 19.677], [7.629, 8.346, 19.373], [4.206, 7.209, 22.989], [9.428, 5.373, 17.794], [0.699, 8.463, 21.406], [7.709, 3.214, 21.408], [5.85, 7.103, 19.752], [4.102, 4.642, 17.978], [6.02, 9.676, 19.738], [0.706, 0.49, 21.6], [2.454, 4.622, 21.895], [4.206, 5.736, 21.602], [0.723, 2.932, 19.266], [5.95, 4.368, 19.77], [5.958, 3.251, 23.363], [9.535, 1.929, 19.406], [7.709, 0.49, 21.597], [1.018, 4.511, 17.896], [10.037, 9.249, 17.213], [0.706, 3.212, 21.413], [2.453, 8.502, 23.357], [5.957, 6.061, 23.416], [7.709, 1.957, 22.991], [5.957, 4.623, 21.892], [5.97, 5.752, 18.268], [4.208, 8.462, 21.406], [6.986, 4.424, 14.785], [8.129, 9.32, 14.797], [5.993, 0.483, 18.1], [0.034, 6.835, 18.462], [9.392, 9.284, 19.763], [4.748, 7.211, 17.471], [7.708, 7.209, 22.988], [2.502, 4.36, 19.821], [9.452, 3.249, 23.367], [7.804, 2.893, 19.287], [2.71, 0.44, 17.864], [0.703, 7.21, 22.99], [2.448, 1.858, 19.393], [9.454, 6.058, 23.418], [9.457, 9.871, 21.891], [9.457, 0.806, 23.418], [0.704, 5.738, 21.602], [4.207, 8.262, 19.297], [1.498, 6.37, 13.954], [7.39, 4.246, 17.62], [3.525, 8.313, 16.164], [2.457, 3.252, 23.368], [0.706, 1.956, 22.995], [1.578, 1.146, 14.509], [1.991, 9.067, 17.347], [8.597, 8.83, 16.431], [7.273, 9.3, 17.541], [3.547, 10.375, 15.585], [4.54, 7.645, 14.568], [9.614, 3.664, 16.602], [4.589, 5.795, 12.672], [9.726, 7.454, 13.214], [3.981, 4.374, 11.84], [5.366, 3.636, 14.4], [2.477, 5.49, 18.281], [9.249, 1.849, 14.933], [7.543, 1.642, 17.512], [1.072, 1.662, 17.24], [0.927, 8.035, 13.346], [1.225, 3.898, 15.028], [7.869, 6.657, 18.332], [8.59, 7.067, 15.836], [2.597, 7.02, 19.181], [1.953, 8.897, 14.566], [2.224, 5.336, 15.08], [8.273, 7.665, 14.122], [0.451, 2.298, 15.545], [4.353, 1.683, 17.736]]}, "run_times": ["melt and quench of 2 cells with the learned potential PET-MAD, 64 runs (169 atoms): 3,325 to 6,371 s each on 4 vCPUs (AMD EPYC, Intel Xeon).", "r²SCAN relaxation, 128 runs (169 atoms): 109 to 1,990 s each on 16 vCPUs (AMD EPYC, Intel Xeon).", "HSE06 single point, 4 runs (169 atoms): 419 to 728 s each on 16 vCPUs (AMD EPYC, Intel Xeon)."]}